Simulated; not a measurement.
{"formula": "Hf3Nb2B6", "space_group": "Cmmm", "property": "electric field gradients and quadrupole couplings", "method": {"name": "r²SCAN", "program": "dft", "known_error": "In our tests on 74 crystals, 83 quadrupole couplings of various elements lay typically 10% from the measured ones, and within 25% four times in five, though small ones can be far off."}, "notes": ["The gradients are for atoms at rest. Vzz is the tensor's principal value of largest size. A coupling is the size of eQVzz/h, for the isotope's tabulated quadrupole moment Q (Stone, IAEA, INDC(NDS)-0833, 2021). A site's number counts its element's sites in the structure's order.", "Spin–orbit coupling is left out, which can move the gradients at and beside Hf. In our tests it moved some heavy elements' by next to nothing, and Bi's in Bi₂Se₃ by over half."], "caution": "Some of these results are doubtful; see the notes after them.", "values": {"sites": {"Hf1": {"Vzz_1e21_V_per_m2": 9.2, "asymmetry": 0.18, "isotope": "177Hf", "quadrupole_coupling_size_MHz": 749, "highest_NQR_line_MHz": 160}, "Hf2": {"Vzz_1e21_V_per_m2": -8.07, "asymmetry": 0.73, "isotope": "177Hf", "quadrupole_coupling_size_MHz": 658, "highest_NQR_line_MHz": 133}, "Nb": {"Vzz_1e21_V_per_m2": -4.78, "asymmetry": 0.78, "isotope": "93Nb", "quadrupole_coupling_size_MHz": 36.9, "highest_NQR_line_MHz": 5.84}, "B1": {"Vzz_1e21_V_per_m2": 0.22, "asymmetry": 0.85, "Vzz_axis": "along a", "isotope": "11B", "quadrupole_coupling_size_MHz": 0.214, "highest_NQR_line_MHz": 0.119}, "B2": {"Vzz_1e21_V_per_m2": -0.24, "asymmetry": 0.4, "Vzz_axis": "along c", "isotope": "11B", "quadrupole_coupling_size_MHz": 0.239, "highest_NQR_line_MHz": 0.123}, "B3": {"Vzz_1e21_V_per_m2": -0.08, "asymmetry": 0.96, "Vzz_axis": "along c", "isotope": "11B", "quadrupole_coupling_size_MHz": 0.076, "highest_NQR_line_MHz": 0.043}}}, "structure": {"cell": {"a": 3.166, "b": 23.405, "c": 3.417}, "sites": [["Hf", "2a", 0, 0, 0], ["Hf", "4i", 0, 0.3844, 0], ["Nb", "4j", 0, 0.1962, 0.5], ["B", "4i", 0, 0.2713, 0], ["B", "4j", 0, 0.0796, 0.5], ["B", "4j", 0, 0.4609, 0.5]], "relaxed_in": "r²SCAN", "starting_structure": "a guess, made by putting other elements into another crystal's structure, and relaxing or resizing it with learned potentials"}, "ground_state": {"method": "r²SCAN", "program": "dft", "energy_above_hull_meV_per_atom": 5, "magnetic_order": "none"}, "notes_on_the_results": {"notes": ["By Löwdin's projections, B1's p orbital along the axis of Vzz holds 0.81 electrons, and the two across it 0.90 each on average; B2's p orbital along the axis of Vzz holds 0.94 electrons, and the two across it 0.87 each on average; B3's p orbital along the axis of Vzz holds 0.92 electrons, and the two across it 0.84 each on average. These counts move charge from anions to cations, so they compare only between sites with like neighbours, and to about 0.03 electron. In our tests an imbalance of under 0.2 electron followed the gradient poorly.", "At Hf1, Hf2 and Nb, a coarser mesh of k-points may change the gradient by up to a quarter, or by 0.04 × 10²¹ V/m² where it is small.", "Where the asymmetry is near 1, Vzz's sign and axis say little."]}, "run_times": {"this_property": ["r²SCAN single point with electric field gradients, 2 runs (11 atoms): 24 s (880 k-points) and 26 s (1,600 k-points) on 16 vCPUs (Intel Xeon).", "r²SCAN single point (11 atoms, 880 k-points): 20 s on 16 vCPUs (Intel Xeon).", "Together these used 19 vCPU-minutes."]}}